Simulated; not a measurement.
{"formula": "RaLaCo2O5", "space_group": "C2/m", "property": "magnetic ground state among collinear orders", "method": {"name": "r²SCAN+U (U = 2.3 eV on Co)", "program": "dft", "known_error": "On oxides and halides with a U in our tests, it told rightly whether a magnet has a net moment or is an antiferromagnet in 158 of 184, missed measured ordered moments by 0.3 μB on average, and gave an order to 10 of 11 that really have none."}, "notes": ["The moments are spins alone, and a site's is that within a sphere whose radius is about 0.4 of its atom's shortest bond.", "A label such as Co2 counts that element's sites, in the structure's order.", "The values with spin–orbit coupling rest on a further run, with no atom moved and the spins started along c. All the others leave it out.", "One compound that might be among its lowest competing phases, Ra₈Co₇O₂₁ (structure by analogy, space group Fdd2, with 72 atoms in its primitive cell), went uncalculated, so the energy above the hull may be too low.", "Nearly all the compounds of Ra from which the hull is built are copies of like elements' compounds, so a missing competing phase is likelier than usual.", "In our tests on oxides, the gap in r²SCAN with a U missed measured ones by 0.5 eV on average, and was about as often too wide as too narrow.", "With a U, an order of the d orbitals can distort a crystal far more than it really does."], "caution": "Some of these results are doubtful; see the notes after them.", "values": {"magnetic_order": "ferrimagnetic", "kind_of_order_is_decided_in_this_method": true, "net_moment_μB_per_formula_unit": 1.0, "magnetisation_T": 0.092, "site_moments_μB": {"Co2": -2.4, "Co1": 2.78, "O2": 0.1, "O3": 0.16, "O1": 0.2, "O4": 0.05}, "with_spin_orbit": {"sizes_of_spin_moments_μB": {"Co": {"from": 2.4, "to": 2.77}, "O": {"from": 0.05, "to": 0.2}}, "net_spin_moment_μB_per_formula_unit": 1.0}, "without_it_on_the_same_k_points": {"sizes_of_spin_moments_μB": {"Co": {"from": 2.4, "to": 2.78}, "O": {"from": 0.05, "to": 0.2}}, "net_spin_moment_μB_per_formula_unit": 1.0}, "list_of_orders": [{"order": "spins opposed in all of the Co–Co pairs at 3.84 Å and 1/5 at 3.98 Å", "energy_meV_per_magnetic_atom": -43}, {"order": "spins opposed in none of the Co–Co pairs at 3.84 Å and 1/5 at 3.98 Å", "energy_meV_per_magnetic_atom": -34}, {"order": "the ground state's order (spins opposed in all of the Co–Co pairs at 3.84 Å and all at 3.98 Å)", "energy_meV_per_magnetic_atom": -27}, {"order": "spins opposed in none of the Co–Co pairs at 3.84 Å and all at 3.98 Å", "energy_meV_per_magnetic_atom": -26}, {"order": "parallel spins", "energy_meV_per_magnetic_atom": 0}]}, "structure": {"cell": {"a": 7.98, "b": 8.158, "c": 7.768, "beta": 90.18}, "sites": [["Ra", "4g", 0, 0.2439, 0], ["La", "4h", 0, 0.2457, 0.5], ["Co", "4i", 0.2541, 0, 0.7472], ["Co", "4i", 0.2638, 0, 0.25], ["O", "4i", 0.0293, 0, 0.6924], ["O", "4i", 0.2526, 0, 0.995], ["O", "4i", 0.4799, 0, 0.6912], ["O", "8j", 0.2475, 0.2366, 0.302]], "relaxed_in": "r²SCAN+U (U = 2.3 eV on Co)", "starting_structure": "a calculated one, made by putting other elements into a structure from the Materials Project or the Crystallography Open Database, with its cell estimated from like compounds, by learned potentials and a fit to DFT's volumes"}, "ground_state": {"method": "r²SCAN+U", "program": "dft", "energy_above_hull_meV_per_atom": 0}, "notes_on_the_results": {"notes": ["By their coarse meshes of k-points, the list's energies can be several meV off.", "The crystal's relaxation began in space group Pmmm with 9 atoms in the primitive cell, and didn't keep that symmetry.", "Spins are opposed in all of the Co1–Co2 pairs at 3.85 Å and in all at 3.86 Å. The pairs that O bridges at over 140° are Co–O–Co at 3.85 to 4.13 Å (154 to 177°), all opposed.", "This is the lowest state found from 14 collinear starts. The list's distances and energies, per Co, are from rougher runs with fewer k-points, on the structure relaxed from parallel spins. With the two compared states relaxed and with the full k-points, this state lies 171 meV per Co below parallel spins. The order that is lowest in the list ends 129 meV per Co above this one. The list leaves out further states, from −22 up. In the list, the states at −43, −34 and 0 are metals.", "This order ends lower than in the list, after a relaxation that strains the crystal by up to 2.6% and shifts atoms by up to 0.23 Å.", "The electrons with a U may settle in several states, and this is the lowest that a search found in this cell. The orbitals with a U have less symmetry than the starting structure, and the atoms were free to follow. A run that starts from free atoms' orbitals, with high parallel spins, ends instead in a metal. Before DFT's relaxation, which may have begun from a structure that a learned potential had relaxed, that lies 22 meV per atom above the lowest state that a search of the orbitals finds."]}}